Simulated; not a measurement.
{"formula": "Mg4MnS5", "space_group": "C2/m", "property": "band gap", "method": {"name": "HSE06, without phonons or spin–orbit coupling", "program": "dft", "known_error": "In our tests on eight chalcogenides of divalent manganese, HSE06 missed the measured gap by 0.3 eV on average, and was about 1 eV too narrow in the one oxide."}, "notes": ["Whether the gap is direct is judged in the zone of the magnetic cell, which is 4 times as large as the crystal's primitive cell and folds its bands.", "Excitations within a partly filled d shell can absorb light far below this gap.", "The remaining notes are on the crystal's structure and ground state.", "A non-collinear magnetic order, of which none was calculated, may be lower.", "r²SCAN can choose the wrong magnetic order, or give one to a crystal that really has none."], "values": {"band_gap_eV": 3.45, "gap_type": "indirect", "least_direct_gap_eV": 3.61}, "structure": {"cell": {"a": 12.201, "b": 3.679, "c": 9.012, "beta": 119.5}, "sites": [["Mg", "4i", 0.2004, 0, 0.7999], ["Mg", "4i", 0.4005, 0, 0.6008], ["Mn", "2a", 0, 0, 0], ["S", "2c", 0, 0, 0.5], ["S", "4i", 0.1999, 0, 0.3], ["S", "4i", 0.4, 0, 0.0999]], "relaxed_in": "r²SCAN", "starting_structure": "a calculated one from the Alexandria database"}, "ground_state": {"method": "r²SCAN", "program": "dft", "energy_above_hull_meV_per_atom": 15, "band_gap_eV": 2.59, "magnetic_order": "antiferromagnetic"}, "run_times": {"this_property": ["HSE06 single point with band energies (40 atoms, 12 k-points, bands at 6 k-points, spin-polarised): 2.2 min on 32 vCPUs (Intel Xeon)."]}}